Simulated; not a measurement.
{"formula": "ZnSn4", "space_group": "I4/mmm", "property": "electric field gradients and quadrupole couplings", "method": {"name": "r²SCAN", "program": "dft", "known_error": "In our tests on 74 crystals, 83 quadrupole couplings of various elements lay typically 10% from the measured ones, and within 25% four times in five, though small ones can be far off."}, "notes": ["The gradients are for atoms at rest. Vzz is the tensor's principal value of largest size. A coupling is the size of eQVzz/h, for the isotope's tabulated quadrupole moment Q (Stone, IAEA, INDC(NDS)-0833, 2021).", "Spin–orbit coupling is left out, which can move the gradients at and beside Sn. In our tests it moved some heavy elements' by next to nothing, and Bi's in Bi₂Se₃ by over half.", "The remaining notes are on the crystal's structure and ground state.", "r²SCAN puts grey tin, the reference for Sn, about 0.1 eV per atom too far below white tin, the metal (against the real difference in Mehl et al., arXiv:2010.07168). So a metal's formation energy can be about 0.1 eV too high for each Sn atom, as our fit to measured intermetallics also finds, with a wide scatter. That changes its energy above the hull only where elemental Sn is a competing phase."], "caution": "Some of these results are doubtful; see the notes after them.", "structure": {"cell": {"a": 4.467, "c": 13.292}, "sites": [["Zn", "2a", 0, 0, 0], ["Sn", "8g", 0, 0.5, 0.1355]], "relaxed_in": "r²SCAN", "starting_structure": "a calculated one from the Open Quantum Materials Database"}, "values": {"sites": {"Zn": {"Vzz_1e21_V_per_m2": 0.4, "asymmetry": 0.1, "Vzz_axis": "along c", "isotope": "67Zn", "quadrupole_coupling_size_MHz": 1.19, "highest_NQR_line_MHz": 0.356}, "Sn": {"Vzz_1e21_V_per_m2": 1.03, "asymmetry": 0.58}}}, "ground_state": {"method": "r²SCAN", "program": "dft", "energy_above_hull_meV_per_atom": 169, "magnetic_order": "none"}, "notes_on_the_results": {"notes": ["At Zn, a coarser mesh of k-points changes the gradient by 9%.", "At Sn, a coarser mesh of k-points may change the gradient by up to a quarter, or by 0.04 × 10²¹ V/m² where it is small.", "The remaining notes are on the crystal's structure and ground state.", "The crystal's relaxation began in space group Ccce with 10 atoms in the primitive cell, and ended within 0.03 Å of the higher symmetry of space group I4/mmm."]}, "run_times": {"this_property": ["r²SCAN single point with electric field gradients (5 atoms, 3,087 k-points): 12 s on 16 vCPUs (AMD EPYC).", "r²SCAN single point with electric field gradients (5 atoms, 1,536 k-points): 15 s on 4 vCPUs (AMD EPYC).", "Together these used 4.2 vCPU-minutes."]}}